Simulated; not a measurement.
{"formula": "La3Pt4Ga4", "space_group": "Immm", "property": "surface energy and work function", "of": {"face": "(1 0 0)", "termination": "La3Pt4Ga4, with La3Pt4Ga4 at 2.12 Å beneath it as cut"}, "method": {"name": "r²SCAN on a slab", "program": "dft", "known_error": "In our r²SCAN tests, work functions were 0.2 eV too low on average and up to 0.7 (37 faces of 16 crystals), and five elements' mean surface energies within 21% of measurement; compounds' are untested."}, "notes": ["The surface stress is rough: in our test on one face of a metal, it went from 0.8 to 1.9 N/m with the mesh and the thickness.", "The cut breaks 15.0 La–Pt (3.02 to 3.18 Å), 7.5 La–Ga (3.18 Å), 7.5 Pt–Ga (2.62 Å) and 3.8 Ga–Ga (3.14 Å) bonds per nm², for the two new faces together.", "The slab is bare and stoichiometric. A learned potential (PET-OMat) chose its cut and starting positions, from which r²SCAN relaxed it. A reconstruction may have been missed, and no other thickness was tried.", "The values leave out spin–orbit coupling."], "values": {"surface_energy_J_per_m2": 1.36, "work_function_eV": 3.72, "tensile_surface_stress_averaged_over_directions_N_per_m": 1.7, "outer_atoms_move_out_from_slab_middle_A": {"La": {"least": -0.24, "greatest": -0.03}, "Pt": -0.13, "Ga": 0.13}}, "structure": {"cell": {"a": 4.233, "b": 7.364, "c": 14.448}, "sites": [["La", "2a", 0, 0, 0], ["La", "4j", 0.5, 0, 0.3752], ["Pt", "4h", 0, 0.2082, 0.5], ["Pt", "4i", 0, 0, 0.2157], ["Ga", "8l", 0, 0.3065, 0.3251]], "relaxed_in": "r²SCAN", "starting_structure": "a guess, made by putting other elements into another crystal's structure, and relaxing or resizing it with learned potentials", "slab": {"atoms": 55, "thickness_A": 10.6, "surface_cell": {"a": 7.36, "b": 14.45, "gamma": 90.0}}}, "ground_state": {"method": "r²SCAN", "program": "dft", "energy_above_hull_meV_per_atom": 0, "magnetic_order": "none"}, "run_times": {"this_property": ["The learned potential PET-OMat, first guess at the structure, which DFT may not use (11 atoms): 9 s on 4 vCPUs (Intel Xeon).", "The learned potential PET-OMat, screening and relaxations of candidate slabs, 3 runs (at most 112 atoms): from 36 s (1 face) to 4.0 min (13 faces) on 16 vCPUs (Intel Xeon), summing to 5.2 min.", "r²SCAN relaxation in a fixed cell, 4 runs (cell with vacuum): from 33 s (22 atoms, 45 k-points, 5 steps) to 1.8 min (55 atoms, 15 k-points, 7 steps) on 16 vCPUs (Intel Xeon), summing to 4.3 min.", "r²SCAN single point, 8 runs: from 41 s (22 atoms, 468 k-points) to 3.4 min (22 atoms, 104 k-points, cell with vacuum) on 16 vCPUs, summing to 11 min.", "Together these used 5.5 vCPU-hours.", "These runs were for 4 cuts of its faces together."]}}